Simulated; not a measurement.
{"formula": "Mg8Pt2In", "space_group": "C2/m", "property": "relaxed structure and formation energy", "method": {"name": "r²SCAN", "program": "our DFT code", "known_error": "On alloys and other crystals with few anions or none in our tests, it missed measured formation enthalpies by 0.05 eV per atom and volumes by 1.5% on average. Its competing phases and elements may have used any of our builds. Put on one zero, their energies agreed within 0.13 meV per atom in nine of ten, but about one magnetic run in fifty ended in another state."}, "notes": ["A learned potential took the relaxation's first steps, and DFT finished it. No distortion of lower symmetry was looked for, except any that an order of spins or orbitals brings, so the crystal may be unstable against one.", "The values with spin–orbit coupling rest on a further run, with no atom moved. All the others leave it out. In our tests on six compounds, our DFT code and VASP differed by 0.01 eV per atom on average in the coupling's effect on the formation energy.", "The hull is built from a list of measured and predicted phases of these elements, in the same method. Most of those were relaxed by a learned potential and then loosely by DFT, which in a few left the potential's cell as it was.", "In our tests the cohesive energies of 22 transition metals missed by 0.4 eV per atom on average, and a compound carries its elements' errors in proportion.", "The states at the Fermi level are averaged over about 0.1 eV.", "A label such as Mg1 counts that element's sites, in the structure's order.", "The formation energy is relative to hcp Mg, fcc Pt and tetragonal In.", "Our list of phases has no other structure of this formula, so none was compared."], "values": {"formation_energy_eV_per_atom": -0.432, "energy_above_hull_meV_per_atom": 53, "cohesive_energy_eV_per_atom": 2.93, "band_gap_eV": 0.0, "states_at_fermi_level_per_eV_per_atom": 0.32, "unenhanced_sommerfeld_coefficient_mJ_per_K2_per_mol_of_atoms": 0.76, "density_g_per_cm3": 4.97, "volume_Å3_per_atom": 21.24, "magnetic_order": "none", "formation_energy_with_spin_orbit_eV_per_atom": -0.42, "band_gap_with_spin_orbit_eV": 0.0, "states_at_fermi_level_with_spin_orbit_per_eV_per_atom": 0.32, "dimensions_of_bonding": 3, "is_polar": false, "nearest_neighbours_Å": {"Mg–Pt": 2.6, "Mg–In": 3.01}, "neighbours": {"Mg1": "2 Pt at 2.60 Å (144° apart), 1 In at 3.01 Å and 8 Mg at 3.17 to 3.34 Å", "Mg2": "2 Pt at 2.68 Å (109° apart), 6 Mg at 3.03 to 3.34 Å and 1 In at 3.04 Å", "Mg3": "2 Pt at 2.66 and 2.69 Å (110° apart), 7 Mg at 3.05 to 3.24 Å and 2 In at 3.31 and 3.32 Å", "Pt": "8 Mg at 2.60 to 2.69 Å [square antiprism]", "In": "12 Mg at 3.01 to 3.32 Å [cuboctahedron]"}, "lowest_mixture_of_other_formulas": [{"formula": "Mg3Pt", "space_group": "P6_3cm", "share_of_atoms": 0.606, "formation_energy_eV_per_atom": -0.62, "structure_is_from": "the Materials Project"}, {"formula": "Mg6PtIn2", "space_group": "P-62m", "share_of_atoms": 0.273, "formation_energy_eV_per_atom": -0.354, "structure_is_from": "Alexandria"}, {"formula": "Mg3In", "space_group": "Pm-3m", "share_of_atoms": 0.121, "formation_energy_eV_per_atom": -0.111, "structure_is_from": "the Materials Project"}], "energy_above_that_mixture_meV_per_atom": 53}, "structure": {"cell": {"a": 8.112, "b": 11.967, "c": 4.951, "beta": 103.53}, "sites": [["Mg", "4g", 0, 0.2516, 0], ["Mg", "4i", 0.384, 0, 0.1995], ["Mg", "8j", 0.1931, 0.1332, 0.5748], ["Pt", "4h", 0, 0.3185, 0.5], ["In", "2a", 0, 0, 0]], "relaxed_in": "r²SCAN", "before_relaxation": {"source": "a calculated one from the Alexandria database", "space_group": "C2/m", "cell": {"a": 8.148, "b": 12.023, "c": 5.033, "beta": 104.09}, "sites": [["Mg", "4g", 0, 0.2522, 0], ["Mg", "4i", 0.3854, 0, 0.2023], ["Mg", "8j", 0.195, 0.1326, 0.5805], ["Pt", "4h", 0, 0.3172, 0.5], ["In", "2a", 0, 0, 0]]}}, "notes_on_the_results": {"notes": ["No moments survive from a start with parallel spins."]}, "run_times": {"relaxation_and_ground_state": ["The learned potential PET-MAD, first guess at the structure, which DFT may not use (11 atoms): 13 s on 4 vCPUs (AMD EPYC).", "Our DFT code, r²SCAN single point, 2 runs (11 atoms): 12 s (160 k-points, light settings) and 18 s (45 k-points, spin-polarised) on 4 vCPUs (AMD EPYC).", "Our DFT code, r²SCAN single point, 2 runs (11 atoms): 10 s (160 k-points, spin-polarised, light settings) and 12 s (360 k-points) on 16 vCPUs (AMD EPYC).", "Our DFT code, r²SCAN relaxation, 2 runs (11 atoms): 12 s (175 k-points, 5 steps) and 23 s (360 k-points, 4 steps) on 16 vCPUs (AMD EPYC).", "Our DFT code, r²SCAN single point with band energies (11 atoms, 200 k-points, bands at 305 k-points): 12 s on 16 vCPUs (AMD EPYC).", "Our DFT code, r²SCAN single point with density of states (11 atoms, 90 k-points, 720-point k-mesh for the density of states): 14 s on 16 vCPUs (AMD EPYC).", "Our DFT code, r²SCAN+SOC single point with density of states (11 atoms, 90 k-points, 720-point k-mesh for the density of states): 42 s on 16 vCPUs (AMD EPYC).", "Together these used 36 vCPU-minutes."]}}